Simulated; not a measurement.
{"formula": "MgHf2Au2", "space_group": "P4/mbm", "property": "Bader charges", "method": {"name": "r²SCAN, with Bader's analysis of the density", "program": "our DFT code", "known_error": "In our tests on over 100 crystals, our DFT code's and VASP's mean charges of an element differed by 0.01 e in the median, and by about 0.3 e at most, in perchlorates, where our DFT code's match a calculation with all the electrons."}, "notes": ["A Bader charge is not an oxidation state: in a salt it's usually smaller, and in an alloy it also counts how the atoms share the space.", "Our own script averages the atoms' charges, and gives any maximum of the density on a bond between two like atoms of a non-metal or metalloid to those atoms.", "Electrons between the atoms, as in an electride, count as an atom's unless the density has a maximum there.", "The values leave out spin–orbit coupling."], "structure": {"cell": {"a": 7.511, "c": 3.551}, "sites": [["Mg", "2a", 0, 0, 0], ["Hf", "4h", 0.1683, 0.6683, 0.5], ["Au", "4g", 0.3673, 0.8673, 0]], "relaxed_in": "r²SCAN", "starting_structure": "a calculated one from the Alexandria database"}, "values": {"mean_charges_e": {"Mg": 1.47, "Hf": 1.6, "Au": -2.34}, "mean_basin_volumes_Å3": {"Mg": 7.3, "Hf": 16.2, "Au": 30.3}}, "ground_state": {"method": "r²SCAN", "program": "our DFT code", "energy_above_hull_meV_per_atom": 59, "magnetic_order": "none"}, "run_times": {"this_property": ["Our DFT code, r²SCAN single point with Bader charges (10 atoms, 448 k-points): 64 s on 4 vCPUs (Intel Xeon)."]}}